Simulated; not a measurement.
{"formula": "TaP2NCl12", "space_group": "C2/c", "property": "orbital make-up of the electronic states", "method": {"name": "r²SCAN+rVV10, with Löwdin's projections of the states", "program": "our DFT code", "known_error": "In our tests on 61 crystals, our DFT code and VASP agreed within 0.05 eV on a centre and 1 point on a share nine times in ten, but another choice of orbitals often changes a share by 10 to 60% of itself, and typically moves a centre by 0.1 eV, or by 0.3 for an early metal's d and 0.7 for a metal's p."}, "notes": ["Our DFT code projects the states on free atoms' orbitals, made orthogonal by Löwdin's method, and our own script averages over energy, so counts and shares are approximate.", "A shell's centre is the mean energy of the middle 80% of its filled states, over all its element's atoms, and its marks are the means around their 10% and 90% points. Its count includes its share of the bonds, so a formally empty shell has one too.", "Energies are from the valence-band top, and states are counted down to −12 eV. A shell may have gaps between its marks, so its centre is a mean and needn't be a level. Weight in a distant band can pull a mark far out, and the centre too.", "The shares of the highest filled and the lowest empty state are means over any states that are degenerate with them. Those within 0.3 eV can differ, since a flatter band nearby can outweigh that state.", "The rest of the states lies in shells that aren't named, such as most elements' outer s, or in no orbital, as between the atoms. Most metals' empty p shells aren't projected on, so their neighbours' counts and shares take in part of that weight.", "These states are calculated without spin–orbit coupling, which would split Ta 5d.", "The remaining notes are on the crystal's structure and ground state.", "In a crystal of molecules, the gap in r²SCAN+rVV10 was typically 35 to 45% narrower than by G₀W₀ in our tests."], "caution": "Some of these results are doubtful; see the notes after them.", "structure": {"cell": {"a": 13.353, "b": 8.493, "c": 14.904, "beta": 104.41}, "sites": [["Ta", "4a", 0, 0, 0], ["P", "8f", 0.1135, 0.4224, 0.2711], ["N", "4e", 0, 0.3637, 0.25], ["Cl", "8f", 0.0407, 0.2708, 0.5068], ["Cl", "8f", 0.0725, 0.0186, 0.1606], ["Cl", "8f", 0.1323, 0.3642, 0.8258], ["Cl", "8f", 0.1628, 0.061, 0.9728], ["Cl", "8f", 0.1679, 0.4286, 0.1598], ["Cl", "8f", 0.2046, 0.2794, 0.3575]], "relaxed_in": "r²SCAN+rVV10", "starting_structure": "a measured one from the Crystallography Open Database"}, "values": {"filled_shells": {"Ta 5d": {"electrons_per_atom": 2.7, "centre_eV": -2.72, "lower_mark_eV": -3.3, "upper_mark_eV": -2.0}, "P 3p": {"electrons_per_atom": 1.5, "centre_eV": -6.3, "lower_mark_eV": -8.1, "upper_mark_eV": -4.4}, "N 2p": {"electrons_per_atom": 4.4, "centre_eV": -3.72, "lower_mark_eV": -10.2, "upper_mark_eV": -1.2}, "Cl 3p": {"electrons_per_atom": 5.2, "centre_eV": -2.14, "lower_mark_eV": -5.0, "upper_mark_eV": -0.3}}, "shares_within_0.3_eV_of_the_valence_band_top_percent": {"Cl 3p": 99}, "shares_within_0.3_eV_of_the_conduction_band_bottom_percent": {"Ta 5d": 67, "Cl 3p": 27, "P 3p": 1, "the rest": 5}, "shares_of_the_highest_filled_state_percent": {"Cl 3p": 99, "N 2p": 1, "the rest": 1}, "shares_of_the_lowest_empty_state_percent": {"Ta 5d": 59, "Cl 3p": 28, "P 3p": 1, "the rest": 12}}, "ground_state": {"method": "r²SCAN+rVV10", "program": "our DFT code", "energy_above_hull_meV_per_atom": 0, "magnetic_order": "none"}, "notes_on_the_results": {"notes": ["What a shell has below the lowest energy that is counted, as in the 2s bands of N, O and F, is left out, so its count can be short. That limit may run through a band here, so the marks and centres of N 2p may depend on it."]}, "run_times": {"this_property": ["Our DFT code, r²SCAN+rVV10 single point with density of states (32 atoms, 48 k-points, 256-point k-mesh for the density of states): 64 s on 16 vCPUs (AMD EPYC)."]}}